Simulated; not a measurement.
{"formula": "K2PdF4", "space_group": "C2/m", "property": "Seebeck coefficient against doping and temperature", "of": {"carriers": "holes"}, "method": {"name": "Boltzmann equation at a constant relaxation time, on r²SCAN's bands with spin–orbit coupling", "program": "The DFT code and BoltzTraP2 26.3.1", "known_error": "In our only tests with gaps over 1 eV in r²SCAN, on three oxides and TiCoSb, whose gaps reach 2.2 eV, it fell short of all 14 measured coefficients, typically by a third."}, "notes": ["BoltzTraP2 interpolated the bands from 158 k-points that symmetry leaves distinct, and misses further points near the edges by about 1 meV.", "Each mass is that of one parabolic band with as many holes and the same conductivity or Seebeck coefficient.", "The values without an axis are for grains of all orientations side by side. In so low a symmetry the axes are the conductivity's principal ones, which are found anew at each doping and temperature.", "While one sign of carrier conducts, the coefficient depends on how the relaxation time changes with energy, and not on its length. The second set of values has scattering in proportion to the density of states, which in doped crystals missed measurements by more, nearly always falling short, and sometimes had the wrong sign.", "Doping only moves the Fermi level in the static crystal's bands, which is crude at 10²¹ per cm³. Phonon drag and polarons are left out, and whether the crystal can be so doped or so heated isn't calculated.", "The remaining notes are on the crystal's structure and ground state.", "In our tests on compounds of Rh, Ir, Pd, Pt or Au with oxygen or a halogen, the gap in r²SCAN was typically 30 to 50% narrower than HSE06's, which may itself be too wide."], "caution": "Some of these results are doubtful; see the notes after them.", "structure": {"cell": {"a": 9.47, "b": 5.909, "c": 4.292, "beta": 91.38}, "sites": [["K", "4i", 0.3484, 0, 0.2787], ["Pd", "2a", 0, 0, 0], ["F", "8j", 0.1078, 0.2394, 0.2209]], "relaxed_in": "r²SCAN", "starting_structure": "a calculated one from the Materials Project"}, "values": {"net_doping_per_cm3": [1e+18, 1e+19, 1e+20, 1e+21], "seebeck_coefficient_microvolt_per_K": {"300 K": [816, 618, 419, 222], "600 K": [875, 677, 479, 280], "900 K": [899, 700, 502, 303]}, "seebeck_coefficient_with_scattering_by_density_of_states_microvolt_per_K": {"300 K": [784, 585, 387, 190], "600 K": [859, 661, 463, 265], "900 K": [891, 693, 494, 296]}, "seebeck_coefficient_by_axis_microvolt_per_K": {"best conducting": {"300 K": [820, 622, 424, 226], "600 K": [878, 680, 482, 283], "900 K": [897, 699, 500, 301]}, "second": {"300 K": [791, 592, 394, 194], "600 K": [849, 651, 452, 253], "900 K": [891, 692, 494, 296]}, "third": {"300 K": [924, 726, 527, 328], "600 K": [925, 727, 528, 328], "900 K": [924, 726, 527, 327]}}, "conductivity_over_relaxation_time_1e18_per_ohm_m_s": {"300 K": [0.00084, 0.0084, 0.083, 0.75], "600 K": [0.0004, 0.004, 0.04, 0.38], "900 K": [0.00028, 0.0028, 0.028, 0.27]}, "conductivity_over_relaxation_time_by_axis_1e18_per_ohm_m_s": {"best conducting": {"300 K": [0.0015, 0.015, 0.15, 1.4], "600 K": [0.00077, 0.0077, 0.077, 0.73], "900 K": [0.00053, 0.0053, 0.053, 0.51]}, "second": {"300 K": [0.00084, 0.0083, 0.082, 0.72], "600 K": [0.00032, 0.0032, 0.032, 0.3], "900 K": [0.0002, 0.002, 0.02, 0.19]}, "third": {"300 K": [0.00013, 0.0013, 0.013, 0.14], "600 K": [0.00012, 0.0012, 0.012, 0.12], "900 K": [9.8e-05, 0.00098, 0.0098, 0.097]}}, "fermi_level_below_the_valence_band_top_eV": {"300 K": [-0.21, -0.15, -0.09, -0.02], "600 K": [-0.46, -0.34, -0.22, -0.1], "900 K": [-0.73, -0.55, -0.37, -0.19]}, "conductivity_mass_in_electron_masses": {"300 K": [34, 34, 34, 38], "600 K": [70, 70, 70, 73], "900 K": [100, 100, 100, 110]}, "seebeck_mass_in_electron_masses": {"300 K": [12, 12, 12, 12], "600 K": [9.6, 9.6, 9.6, 9.3], "900 K": [7.7, 7.7, 7.7, 7.5]}, "highest_power_factor_over_relaxation_time_1e10_W_per_m_K2_s": {"300 K": 3.7, "600 K": 3.0, "900 K": 2.4}, "doping_at_that_power_factor_per_cm3": {"300 K": 1e+21, "600 K": 1e+21, "900 K": 1e+21}, "seebeck_coefficient_at_that_power_factor_microvolt_per_K": {"300 K": 222, "600 K": 280, "900 K": 303}, "gap_of_these_bands_eV": 2.38}, "ground_state": {"method": "r²SCAN", "program": "dft", "energy_above_hull_meV_per_atom": 0, "magnetic_order": "none"}, "notes_on_the_results": {"notes": ["The holes are so heavy that they may hop rather than move in bands, which the calculation assumes.", "The bands have a gap of 2.38 eV, against a gap of 2.50 eV without spin–orbit coupling.", "Within 0.3 eV of their top, the valence bands have maxima at the zone-boundary point k = (0.5, 0.5, −0.5) (one valley) and at the zone-boundary point k = (0, 0, 0.5) (one valley, 0.07 eV lower). Here k is in the reciprocal axes of the conventional cell. Valleys with a barrier of under 15 meV between them count as one.", "The highest power factor is sought among the dopings of 10¹⁷ to 10²¹ per cm³ that give the coefficient the carriers' own sign, and leave the Fermi level within 0.5 eV of the gap. At 300, 600 and 900 K it is still rising at one of those limits."]}, "run_times": {"this_property": ["r²SCAN+SOC single point with band energies, 2 runs (7 atoms, 80 k-points): 10 s (bands at 95 k-points) and 10 s (bands at 103 k-points) on 16 vCPUs (AMD EPYC).", "BoltzTraP2, band interpolation and Boltzmann transport (7 atoms, 5 bands, 158 irreducible k-points): 4 s on 4 vCPUs (AMD EPYC).", "BoltzTraP2, band interpolation and search for valleys (7 atoms, 5 bands, 158 irreducible k-points): 2 s on 4 vCPUs (AMD EPYC).", "Together these used 5.7 vCPU-minutes."]}}